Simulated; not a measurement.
{"formula": "Pd8AgSe2", "space_group": "Cm", "property": "orbital make-up of the electronic states", "method": {"name": "r²SCAN, with Löwdin's projections of the states", "program": "our DFT code", "known_error": "In our tests on 61 crystals, our DFT code and VASP agreed within 0.05 eV on a centre and 1 point on a share nine times in ten, but another choice of orbitals often changes a share by 10 to 60% of itself, and typically moves a centre by 0.1 eV, or by 0.3 for an early metal's d and 0.7 for a metal's p."}, "notes": ["Our DFT code projects the states on free atoms' orbitals, made orthogonal by Löwdin's method, and our own script averages over energy, so counts and shares are approximate.", "A shell's centre is the mean energy of the middle 80% of its filled states, over all its element's atoms, and its marks are the means around their 10% and 90% points. Its count includes its share of the bonds, so a formally empty shell has one too.", "Energies are from the Fermi level, and states are counted down to −12 eV, or −17 for Se 4p. A shell may have gaps between its marks, so its centre is a mean and needn't be a level. Weight in a distant band can pull a mark far out, and the centre too.", "Densities of states are of both spins, and are converged to about 5%, except beside narrow peaks and in dips. Those at the Fermi level are averaged over about 0.1 eV, so beside a steep edge they take in its tail.", "The rest of the states lies in shells that aren't named, such as most elements' outer s, or in no orbital, as between the atoms. Most metals' empty p shells aren't projected on, so their neighbours' counts and shares take in part of that weight.", "These states are calculated without spin–orbit coupling, which would split Se 4p."], "structure": {"cell": {"a": 6.851, "b": 12.561, "c": 4.885, "beta": 122.59}, "sites": [["Pd", "2a", 0, 0, 0], ["Pd", "2a", 0.2224, 0, 0.6901], ["Pd", "4b", 0.1036, 0.3846, 0.7403], ["Pd", "4b", 0.3928, 0.1986, 0.0622], ["Pd", "4b", 0.4224, 0.3251, 0.5763], ["Ag", "2a", 0.6527, 0, 0.2769], ["Se", "4b", 0.1873, 0.1588, 0.3554]], "relaxed_in": "r²SCAN", "starting_structure": "a calculated one from the Alexandria database"}, "values": {"filled_shells": {"Pd 4d": {"electrons_per_atom": 9.3, "centre_eV": -2.58, "lower_mark_eV": -4.8, "upper_mark_eV": -0.9}, "Ag 4d": {"electrons_per_atom": 9.9, "centre_eV": -4.0, "lower_mark_eV": -4.8, "upper_mark_eV": -1.9}, "Se 4p": {"electrons_per_atom": 4.1, "centre_eV": -5.76, "lower_mark_eV": -7.0, "upper_mark_eV": -1.4}}, "states_at_the_fermi_level_per_eV_per_atom": 0.53, "mean_states_per_eV_per_atom_in_ranges_from_the_fermi_level": {"−1.5 to 0 eV": 1.29, "−0.3 to 0 eV": 0.57, "0 to 0.3 eV": 0.5, "0 to 1.5 eV": 0.39}, "shares_at_the_fermi_level_percent": {"Pd 4d": 63, "Se 4p": 18, "Ag 4d": 1, "the rest": 18}, "states_at_the_fermi_level_per_eV_per_atom_of_its_element": {"Pd 4d": 0.45, "Ag 4d": 0.081, "Se 4p": 0.52}}, "ground_state": {"method": "r²SCAN", "program": "our DFT code", "energy_above_hull_meV_per_atom": 51, "magnetic_order": "none"}, "notes_on_the_results": {"notes": ["Within 1.5 eV of the Fermi level the density of states, per eV and atom and averaged over about 0.1 eV, is highest (2.04) at −1.05 eV. Within 1.5 eV of the Fermi level it is lowest (0.24) at +1.15 eV."]}, "run_times": {"this_property": ["Our DFT code, r²SCAN single point with density of states (11 atoms, 8×8×8 k-mesh, 15×15×15 k-mesh for the density of states): 2.0 min on 16 vCPUs (AMD EPYC)."]}}